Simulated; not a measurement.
{"film": "Mo", "face": "Mo(110)", "precursor": "Mo(CH2CHCH2)Cp(CO)2", "co_reactants": ["chd"], "abbreviations": {"chd": "1,3-cyclohexadiene, C6H8", "CpH": "cyclopentadiene, C5H6", "Cp": "cyclopentadienyl, C5H5", "C6H6": "benzene, C6H6"}, "about": "A calculated cycle of thermal atomic layer deposition (ALD), in growth on one face of the film itself, so it says nothing of nucleation on another material. Its values are calculated, and use a measurement only where they say so. The precursor and the process may never have been tried, and volatility wasn't calculated. * marks an adsorbed species, (g) a gas and (s) a solid. Formulas show which atoms are joined, and no multiple bonds.", "caveat": "In rev-vdW-DF2's tests of this slab with Cl, CO and an adatom, a finer k-mesh than the energies' moved an energy of adsorption by up to 0.03 eV (1.5%), a wider cell (where the site was the same) by 0.02 eV (0.8%), and more held layers by 0.02 eV (0.9%), where the percentages are of those energies' mean size. ", "series": ["Thermal ALD on Mo(110) with chd, in which the metal's precursor changes", "Thermal ALD on Mo(110) from Mo(CH2CHCH2)Cp(CO)2, in which the co-reactant changes", "Thermal ALD from Mo(CH2CHCH2)Cp(CO)2 and chd, in which the film or its face changes"], "conditions": "Mo(CH2CHCH2)Cp(CO)2 at 10 Pa for 2 s, then chd at 100 Pa for 10 s, each followed by 5 s in vacuum.", "method": {"slab": "The slab was cut from the crystal at rev-vdW-DF2's lattice (a = 3.149 Å), and is 6.7 Å thick, with its lowest 50% of atoms held.", "dft": "Plane-wave PAW DFT in our DFT code. Each adsorbed fragment and each step was calculated alone on a slab about 11 to 14 Å wide. Learned potentials proposed poses and paths, and rev-vdW-DF2 gave the structures and the adsorbates' harmonic vibrations. r²SCAN+rVV10, optB88-vdW and RPBE are single points on those. optB88-vdW is close kin to rev-vdW-DF2, so their agreement shows little. RPBE has no dispersion, and can leave a molecule unbound on those structures, which acts as a false barrier to its landing, so its kinetics means little for bulky precursors.", "network": "The steps were listed by rule: the loss of each ligand, the scissions of small fragments, chosen transfers of H and of ligands, and the ways to volatile products. A step outside that list may be faster. A metal complex or silane that any of our cycles doses is taken only in the pose in which it lands, even where a step makes it on the face. Some have a form that is lower by 0.2 to about 2 eV, so such a step can be far too slow. A larger ligand breaks down only by the one or two routes that a rough search with the learned potential PET-MAD found easiest, and takes H in one order. That choice matters: for one Ru precursor, adding other cycles' carbon fragments cut the growth 7 to 600 times, and the precursor's own deposition thousands of times.", "rates": "Harmonic transition-state theory, on the adsorbates' own modes less a saddle's lowest, with those under 50 cm⁻¹ raised to that, and ideal gases with their full entropy. There's no tunnelling, and equivalent paths count once. Diffusion and a molecule's landing in its adsorbed state are assumed to have no barrier. An atom joins or leaves a solid, with no barrier, as a bare adatom. On a flat face a lone one usually lies well above the solid, so the last ligand may leave more easily at a real step or island. A metal atom can also do so with one of the face's O, as at a kink, and in a further run with one halogen. Either can give etching, which may or may not be real. Where DFT's layers of a compound film's own elements, or of Al or Zn, gather into islands, atoms also pass straight between those and the solids, which can speed etching as well as growth, though a step's values are a lone adatom's. Other atoms first have to leave theirs.", "simulation": "Our own mean-field rate equations, with 15 sites a nm² and nothing fitted to measurements, ran from the clean face for up to 100 cycles. Residues can go on building up for thousands, so even a growth that isn't marked as still changing may later fall, or stop. By-products never return, one with a metal, Si or B but no C or H leaves no faster than its vapour pressure in that functional allows (where it isn't also a reactant, and the calculated solids and 100 Pa of O2 can make it up; RPBE's is often many powers of ten above the others', and can give false etching), and the face keeps its structure. In a cycle, residues stay on top and block the face, and a solid that their chemical potentials favour is only noted. The precursor was also run by itself, on the steps that all its cycles on this face share, and once more with its metal's carbides, nitrides, oxides and phosphides free to grow and one atomic layer of the film within reach. Any carbon of its own can also become graphite, with no barrier, in a third such run, and in no other. In those three its own O, and its N except on a nitride, are crowded as its other fragments are. No other solid has a surface of its own, so the model can miss the growth of an oxide that ends a real window. The cycles ended sooner only where they repeated exactly, or were very slow to integrate. Any others are marked as still changing if their deposit varied by over 5% plus 0.005 atoms a nm² in the last 30, unless they swing. A swing's mean can depend on the time steps. Bare foreign adatoms that are under 1e-20 a site name no solid, unless the face also holds islands of them, or bare carbon chains.", "crowding": "A fragment's binding weakens as in DFT's layers of it, or of one with the same two or more atoms other than H, and steeply beyond the densest, which a small cell can make too sharp for a large ligand. Any other, and NH3, is raised by the layer's spreading pressure times its van der Waals footprint, and if it's volatile by at most its binding. Any attraction in DFT's layers is left out, unless single atoms gather into islands. A gas with a calculated vapour pressure counts as volatile above 1e-4 Pa, a sharp switch that can itself start or stop the growth. Only this cycle's own layers lend their curves, so another cycle on this face may crowd the same fragment differently. A molecule that may lie on top of the layer takes almost no room, so one that evaporates slowly can pile up past a layer. A metal complex's saddle is raised as its reactants are, and any other by the mean of its two sides. There are no hydrogen bonds between unlike species, so NH3 and H2O are hindered too much. In 5678 of our rev-vdW-DF2 calculations of a fragment or a saddle in a layer of another, made after this rule was chosen, the mean rise was 0.52 eV, and 0.80 eV by this rule, whose mean error was 0.50 eV (77% of the rises' mean size). 40% of those layers were of O, CO, Cl or F, and 75% on pure metals. A full layer can jam, since a step's products need their whole size in it, which can give a false lack of growth. Growth can be very sensitive to those sizes: making one residue 7% smaller cut one cycle's a hundredfold, and giving fragments that differ only in H their own sizes, in place of one, moved some onsets by over 200 K, in several functionals alike. The model also assumes that H crowds only H, that bare metal atoms crowd only each other, that a co-reactant's own O, N, halogen, Si, B, Al or Zn species crowd only each other (but for O beside a halide or oxide precursor), and that all the rest crowd each other. In DFT's layers those groups do crowd each other. The assumption stands in for a real layer's defects and for reactions on top of it, so the groups' amounts can add up to more than a real face holds. One further run has a single group. Where a layer was calculated in two cells, and its lone fragment binds more strongly in the wider one than in the narrower, that gain is left out, as is any smaller repulsion."}, "checks_against_measurements": ["This model missed our pass mark against published processes (70% of each outcome right, and temperatures within 50 K, better than guessing their median and 75% in order). So did an earlier version, whose cases guided its changes. It ran at its own doses, on flat faces, and is fitted to no case, but wasn't built blind to any. Growth counted, self-limited or not, at any temperature that the paper tried, unless one foreign solid stayed favoured. The figures are rev-vdW-DF2's. Its new cases are too few for a pass. Of 6 processes that grew the metal, it grew it in 3, but all of those are just old cases with one more dose. In 6 that grew an oxide or a nitride, it grew no metal, but nothing else either. For 7 precursors, its temperatures of decomposition were a mean 219 K from the published ones (42% of the absolute temperature; +162 K with its sign), or 120 K (23%; +40 K) if their carbon can become graphite, against 85 K for guessing their median. Many of the published ones are only upper bounds, and one is disputed. On the old cases, which are no test of the changes, it grew the metal in 19 of the 24 that did (RPBE in 4, and rev-vdW-DF2 in 2 if every adsorbate crowds every other), and wrongly in 3 of the 11 that didn't. It was off by 78 K (16%; +58 K) in 18 lowest reported temperatures of growth, against 47 K for guessing, and by 267 K (50%; +255 K) in 8 of decomposition, or 126 K (24%; +37 K) with graphite, against 86 K. Temperatures outside 50 to 650 °C count as those ends, and without graphite 9 of the 15 precursors didn't decompose below 650 °C. Most of the processes that grew the metal burn the ligands of Ru, Rh or Ir, and none confirms the model's growth from a chloride, or of a silicide or an aluminide.", "Against the tabulated enthalpies of 26 whole reactions of 12 precursors (halides, carbonyls and RuO₄), for each molecule of precursor, the mean absolute error was 1.57 eV (47% of the mean size) in rev-vdW-DF2, 1.59 (47%) in r²SCAN+rVV10, 1.94 (57%) in optB88-vdW and 1.76 (52%) in RPBE. Every one was too far uphill in every method, so the methods' spread doesn't show this error. VASP repeated three of them in all but RPBE, and was a further 0.05 to 0.36 eV uphill (2% to 13% of the error). In rev-vdW-DF2, 93 differences between them of over 0.3 eV (5.1 on average) were 15% off, and 95% had the right sign. So rev-vdW-DF2 missed our pass mark (0.5 eV and 15%). For 3 that burn two precursors' ligands, the mean absolute error was 5.53 eV (8.9% of the mean size) in rev-vdW-DF2, 4.46 (7.1%) in r²SCAN+rVV10, 5.67 (9.1%) in optB88-vdW and 4.88 (7.8%) in RPBE. So rev-vdW-DF2 missed our pass mark (the same).", "Against 15 barriers of small molecules on Ru, Rh, Ir and NiAl, derived from measurements (three are those of functionals that match molecular beams, one of them RPBE), the mean absolute error was 0.41 eV (46% of the mean size) in rev-vdW-DF2, 0.50 (55%) in r²SCAN+rVV10, 0.35 (39%) in optB88-vdW and 0.16 (18%) in RPBE. On average rev-vdW-DF2 put the 7 from the gas 0.56 eV (77%) too low, the 5 splittings on the surface 0.29 eV (31%) too low and the 3 recombinations 0.28 eV (22%) too high. In rev-vdW-DF2, 29 differences between them of over 0.2 eV (0.87 on average) were 58% off, and 86% had the right sign. So rev-vdW-DF2 missed our pass mark (0.2 eV and 25%, with differences under 50% off and 85% right in sign). RPBE met it. Trends between faces are barely tested. No measured case had a halogen, a precursor or a large ligand, or was on Mo or a silicide.", "Against 9 binding energies of H, O and small molecules on Ru, Rh and Ir, derived from measurements, the mean absolute error was 0.33 eV (29% of the mean size) in rev-vdW-DF2, 0.49 (43%) in r²SCAN+rVV10, 0.33 (29%) in optB88-vdW and 0.29 (25%) in RPBE. In rev-vdW-DF2, all of them were too strong. RPBE's error is mostly that of NH₃ and two alkanes, which it binds too weakly or not at all. In rev-vdW-DF2, 7 differences between them of over 0.2 eV (0.61 on average) were 25% off, and 100% had the right sign. So rev-vdW-DF2 missed our pass mark (0.2 eV and 25%, with differences under 50% off and 85% right in sign). Trends between faces are barely tested. No measured case had a halogen, a precursor or a large ligand, or was on Mo or a compound."], "this_network": {"fragments": 101, "steps": {"with a saddle": 137, "with no saddle on their lowest proposed path": 1, "with an estimated top": 5}, "layers": 13}, "how_steps_are_given": "Each functional's list is the reaction energy and the barrier (electronic, in eV), and log10 of the rate constant per second at 200, 300 and 400 °C. All are for the bare face, and count from reactants that lie apart, so crowding changes them. A rate is the constant times each reactant's coverage, and a landing's is for one site at its dose's pressure. The bonds and the prefactor are rev-vdW-DF2's, and the prefactor goes with the electronic barrier at 300 °C. The lists of fastest steps rank only scissions, chosen transfers and desorption, and not additions or most other reverse steps, which may be faster.", "cycle": {"simulation": "rev-vdW-DF2's at 400 °C", "outcome": "no growth of Mo, with solid C favoured", "route": "A closed route for one unit of film, which doesn't run at any useful rate. It's pieced together from the commonest steps in any of that simulation's cycles, with a preference for taking up a co-reactant and for ordinary by-products.", "net": {"reaction": "Mo(CH2CHCH2)Cp(CO)2(g) + 3 chd(g) → Mo(s) + 3 C6H6(g) + 8/3 CH3CHCH2(g) + 2 CO(g)", "electronic energy, and free energy at 200, 300 and 400 °C with each gas at 1 bar, in eV": {"rev-vdW-DF2": [-0.01, -2.99, -3.57, -4.14], "r²SCAN+rVV10": [0.1, -2.89, -3.46, -4.03], "optB88-vdW": [-0.16, -3.14, -3.72, -4.29], "RPBE": [-0.97, -3.95, -4.53, -5.1]}, "agreement": "The functionals agree on the sign at 300 °C, where they differ by up to 1.07 eV, or 28% of its mean size.", "by_other_methods": {"about": "Enthalpy at 298 K, partly from measurement. The gases and the solid's free atoms are in each method, in Gaussians, with rev-vdW-DF2's vibrations. The atoms condense by their elements' measured enthalpies of sublimation (CRC Handbook, 2000), and a compound forms from its elements in rev-vdW-DF2. It has no spin–orbit coupling, whose lowering of a heavy atom would put deposition further downhill. No rate or simulation uses it. Against the tabulated enthalpies of 12 reductions of gaseous halides and oxides by H₂, the mean absolute error was 0.46 eV (20% of the mean size) in ωB97M-V, 0.55 (23%) in ωB97M(2) and 0.35 (15%) in CCSD(T). So ωB97M-V missed our pass mark (0.5 eV and 15%). On the 26 reactions by which the slabs' methods were checked, the mean absolute error was 0.72 eV (21% of the mean size) in ωB97M-V, 0.85 (25%) in ωB97M(2) and 0.32 (9.4%) in CCSD(T). On the 3 that burn ligands, the mean absolute error was 1.68 eV (2.7% of the mean size) in ωB97M-V, 1.68 (2.7%) in ωB97M(2) and 0.32 (2.1%) in CCSD(T) (on the 1 that gave a value). No scored case had Rh or Ir.", "enthalpy_at_25_°C_eV": {"CCSD(T)": -1.06, "ωB97M-V": -1.58, "ωB97M(2)": -0.78}}}, "doses": [{"dose": "Mo(CH2CHCH2)Cp(CO)2", "sum": "Mo(CH2CHCH2)Cp(CO)2(g) + 6 H* → Mo(s) + 8/3 CH3CHCH2(g) + 2 CO(g)", "steps": [{"step": "Mo(CH2CHCH2)Cp(CO)2(g) → Mo(CH2CHCH2)Cp(CO)2*", "rev-vdW-DF2": [-5.17, 0.0, 3.7, 3.7, 3.6], "r²SCAN+rVV10": [-5.74, 0.0, 3.7, 3.7, 3.6], "optB88-vdW": [-4.85, 0.0, 3.7, 3.7, 3.6], "RPBE": [-2.33, 0.0, 3.7, 3.7, 3.6]}, {"step": "Mo(CH2CHCH2)Cp(CO)2* → MoCp(CO)2* + CH2CHCH2*", "times": "8/3", "note": "Its top isn't a converged saddle, but is held where a learned potential's was.", "rev-vdW-DF2": [-1.34, 0.14, 11.3, 11.6, 11.8], "r²SCAN+rVV10": [-1.46, 0.15, 11.2, 11.5, 11.7], "optB88-vdW": [-1.33, 0.1, 11.7, 11.9, 12.1], "RPBE": [-1.49, 0.12, 11.5, 11.7, 11.9], "log10_prefactor": 12.8}, {"step": "MoCp(CO)2* → MoCp(CO)* + CO*", "rev-vdW-DF2": [0.77, 0.92, 3.3, 5.1, 6.3], "r²SCAN+rVV10": [0.76, 0.96, 2.9, 4.7, 5.9], "optB88-vdW": [0.88, 0.9, 3.5, 5.2, 6.4], "RPBE": [1.12, 1.12, 2.6, 4.5, 5.9], "bonds_at_the_saddle": "Mo–C 2.69 Å", "log10_prefactor": 13.1}, {"step": "MoCp(CO)* → Mo(Cp)* + CO*", "rev-vdW-DF2": [0.57, 1.07, 1.7, 3.9, 5.5], "r²SCAN+rVV10": [0.62, 1.15, 0.8, 3.2, 4.9], "optB88-vdW": [0.5, 0.87, 3.8, 5.7, 7.0], "RPBE": [0.38, 0.38, 9.1, 10.1, 10.7], "bonds_at_the_saddle": "Mo–C 3.48 Å", "log10_prefactor": 13.3}, {"step": "Mo(Cp)* → Mo* + (Cp)*", "rev-vdW-DF2": [-0.03, 0.15, 11.0, 11.3, 11.5], "r²SCAN+rVV10": [-0.05, 0.18, 10.7, 11.1, 11.3], "optB88-vdW": [-0.07, 0.11, 11.4, 11.7, 11.9], "RPBE": [-0.12, 0.11, 11.4, 11.6, 11.8], "bonds_at_the_saddle": "Mo–C 3.27 Å", "log10_prefactor": 12.6}, {"step": "(Cp)* → CHCHCHCHCH*", "rev-vdW-DF2": [-0.53, 0.63, 6.7, 7.8, 8.6], "r²SCAN+rVV10": [-0.61, 0.65, 6.6, 7.7, 8.5], "optB88-vdW": [-0.52, 0.66, 6.4, 7.6, 8.4], "RPBE": [-0.46, 0.69, 6.2, 7.4, 8.2], "bonds_at_the_saddle": "C–C 2.00 Å", "log10_prefactor": 13.4}, {"step": "CHCHCHCHCH* → CHCHCCHCH* + H*", "rev-vdW-DF2": [-0.44, 0.43, 10.5, 11.0, 11.4], "r²SCAN+rVV10": [-0.53, 0.4, 10.7, 11.2, 11.6], "optB88-vdW": [-0.42, 0.48, 9.9, 10.5, 11.0], "RPBE": [-0.38, 0.49, 9.8, 10.5, 10.9], "bonds_at_the_saddle": "C–H 1.54 Å", "log10_prefactor": 14.8}, {"step": "CHCHCCHCH* → CHCHCCH* + CH*", "rev-vdW-DF2": [-0.7, 0.56, 7.8, 8.7, 9.4], "r²SCAN+rVV10": [-0.83, 0.51, 8.3, 9.2, 9.8], "optB88-vdW": [-0.64, 0.67, 6.5, 7.7, 8.6], "RPBE": [-0.72, 0.61, 7.2, 8.2, 9.0], "bonds_at_the_saddle": "C–C 1.90 Å", "log10_prefactor": 13.6}, {"step": "CHCHCCH* → C2H2* + CHC*", "rev-vdW-DF2": [-0.95, 0.41, 8.9, 9.6, 10.1], "r²SCAN+rVV10": [-1.09, 0.4, 9.0, 9.7, 10.2], "optB88-vdW": [-0.95, 0.46, 8.4, 9.2, 9.8], "RPBE": [-0.97, 0.46, 8.4, 9.2, 9.8], "bonds_at_the_saddle": "C–C 1.85 Å", "log10_prefactor": 13.2}, {"step": "CHC* → C2* + H*", "times": "1/3", "rev-vdW-DF2": [-0.15, 1.0, 3.8, 5.5, 6.6], "r²SCAN+rVV10": [-0.21, 1.02, 3.6, 5.3, 6.5], "optB88-vdW": [-0.14, 1.05, 3.3, 5.1, 6.3], "RPBE": [-0.1, 1.05, 3.3, 5.0, 6.3], "bonds_at_the_saddle": "C–H 1.39 Å", "log10_prefactor": 14.3}, {"step": "CH2CHCH2* + H* → CH3CHCH2*", "times": "8/3", "rev-vdW-DF2": [0.69, 1.01, 2.5, 4.4, 5.8], "r²SCAN+rVV10": [0.79, 1.11, 1.4, 3.6, 5.1], "optB88-vdW": [0.61, 0.99, 2.8, 4.7, 6.0], "RPBE": [0.48, 0.92, 3.5, 5.3, 6.5], "bonds_at_the_saddle": "C–H 1.54 Å", "log10_prefactor": 13.3}, {"step": "CH3CHCH2* → CH3CHCH2(g)", "times": "8/3", "rev-vdW-DF2": [1.74, 1.74, -0.9, 2.4, 4.6], "r²SCAN+rVV10": [1.98, 1.98, -3.4, 0.3, 2.8], "optB88-vdW": [1.62, 1.62, 0.3, 3.4, 5.5], "RPBE": [0.72, 0.72, 10.0, 11.3, 12.2], "log10_prefactor": 17.6}, {"step": "CHC* + H* → C2H2*", "times": "2/3", "rev-vdW-DF2": [0.03, 1.1, 2.0, 4.1, 5.5], "r²SCAN+rVV10": [0.08, 1.2, 1.0, 3.2, 4.8], "optB88-vdW": [0.01, 1.11, 1.9, 4.0, 5.4], "RPBE": [-0.01, 1.1, 2.0, 4.1, 5.5], "bonds_at_the_saddle": "C–H 1.69 Å", "log10_prefactor": 13.8}, {"step": "C2* → 2 C*", "times": "1/3", "rev-vdW-DF2": [0.13, 1.78, -5.2, -2.0, 0.3], "r²SCAN+rVV10": [0.1, 1.82, -5.6, -2.3, 0.1], "optB88-vdW": [0.21, 1.78, -5.1, -1.9, 0.4], "RPBE": [0.35, 1.74, -4.7, -1.5, 0.7], "bonds_at_the_saddle": "C–C 2.06 Å", "log10_prefactor": 13.7}, {"step": "CO* → CO(g)", "times": "2", "rev-vdW-DF2": [1.97, 1.97, -4.7, -1.1, 1.4], "r²SCAN+rVV10": [2.17, 2.17, -6.7, -2.8, -0.1], "optB88-vdW": [1.91, 1.91, -4.0, -0.5, 1.8], "RPBE": [1.45, 1.45, 0.9, 3.5, 5.3], "log10_prefactor": 16.2}, {"step": "C* + H* → CH*", "times": "2/3", "rev-vdW-DF2": [0.01, 1.12, 1.5, 3.6, 5.0], "r²SCAN+rVV10": [0.03, 1.21, 0.5, 2.7, 4.3], "optB88-vdW": [-0.04, 1.13, 1.4, 3.5, 4.9], "RPBE": [-0.16, 1.08, 1.9, 3.9, 5.3], "bonds_at_the_saddle": "C–H 1.53 Å", "log10_prefactor": 13.4}, {"step": "C2H2* + CH* → CHCHCH*", "times": "5/3", "rev-vdW-DF2": [1.16, 1.34, -1.6, 0.9, 2.7], "r²SCAN+rVV10": [1.32, 1.47, -3.0, -0.2, 1.7], "optB88-vdW": [1.18, 1.36, -1.9, 0.7, 2.5], "RPBE": [1.22, 1.38, -2.0, 0.6, 2.4], "bonds_at_the_saddle": "C–C 1.84 Å", "log10_prefactor": 12.7}, {"step": "CHCHCH* + H* → CH2CHCH*", "times": "5/3", "rev-vdW-DF2": [0.43, 0.82, 4.0, 5.6, 6.7], "r²SCAN+rVV10": [0.51, 0.91, 3.0, 4.8, 6.0], "optB88-vdW": [0.37, 0.78, 4.4, 5.9, 7.0], "RPBE": [0.35, 0.76, 4.7, 6.1, 7.2], "bonds_at_the_saddle": "C–H 1.53 Å", "log10_prefactor": 12.8}, {"step": "MoCp(CO)2* + CH2CHCH* → Mo(CH2CHCH)Cp(CO)2*", "times": "5/3", "rev-vdW-DF2": [0.57, 1.02, 2.1, 4.0, 5.4], "r²SCAN+rVV10": [0.7, 1.12, 1.1, 3.2, 4.6], "optB88-vdW": [0.56, 1.01, 2.2, 4.1, 5.5], "RPBE": [0.66, 1.11, 1.2, 3.3, 4.7], "bonds_at_the_saddle": "Mo–C 3.54 Å", "log10_prefactor": 13.0}, {"step": "Mo(CH2CHCH)Cp(CO)2* + H* → Mo(CH2CHCH2)Cp(CO)2*", "times": "5/3", "rev-vdW-DF2": [1.14, 1.6, -3.3, -0.4, 1.7], "r²SCAN+rVV10": [1.17, 1.63, -3.7, -0.7, 1.5], "optB88-vdW": [1.14, 1.65, -3.8, -0.8, 1.4], "RPBE": [1.17, 1.71, -4.5, -1.3, 0.9], "bonds_at_the_saddle": "C–H 1.59 Å", "log10_prefactor": 13.7}, {"step": "Mo* → Mo(s)", "reaction_energy_eV": {"rev-vdW-DF2": -1.12, "r²SCAN+rVV10": -1.18, "optB88-vdW": -1.03, "RPBE": -0.99}}]}, {"dose": "chd", "sum": "3 chd(g) → 3 C6H6(g) + 6 H*", "steps": [{"step": "chd(g) → chd*", "times": "3", "rev-vdW-DF2": [-2.67, 0.0, 5.0, 4.9, 4.9], "r²SCAN+rVV10": [-3.04, 0.0, 5.0, 4.9, 4.9], "optB88-vdW": [-2.45, 0.0, 5.0, 4.9, 4.9], "RPBE": [-1.0, 0.0, 5.0, 4.9, 4.9]}, {"step": "chd* → cyclo[CH2CHCHCHCHCH]* + H*", "times": "3", "rev-vdW-DF2": [-0.6, 0.24, 11.7, 12.0, 12.2], "r²SCAN+rVV10": [-0.64, 0.27, 11.3, 11.7, 11.9], "optB88-vdW": [-0.58, 0.27, 11.3, 11.7, 11.9], "RPBE": [-0.53, 0.29, 11.2, 11.5, 11.8], "bonds_at_the_saddle": "C–H 1.52 Å", "log10_prefactor": 14.1}, {"step": "cyclo[CH2CHCHCHCHCH]* → C6H6* + H*", "times": "3", "rev-vdW-DF2": [-0.84, 0.1, 12.9, 13.0, 13.0], "r²SCAN+rVV10": [-0.87, 0.12, 12.7, 12.8, 12.9], "optB88-vdW": [-0.87, 0.12, 12.7, 12.8, 12.9], "RPBE": [-0.83, 0.11, 12.8, 12.9, 12.9], "bonds_at_the_saddle": "C–H 1.43 Å", "log10_prefactor": 13.8}, {"step": "C6H6* → C6H6(g)", "times": "3", "rev-vdW-DF2": [2.52, 2.52, -10.3, -5.6, -2.4], "r²SCAN+rVV10": [2.8, 2.8, -13.3, -8.1, -4.5], "optB88-vdW": [2.33, 2.33, -8.3, -4.0, -1.0], "RPBE": [0.94, 0.94, 6.4, 8.2, 9.4], "log10_prefactor": 16.5}]}]}, "competing_reactions": {"fastest_steps_of_each_reactant_and_ligand": {"Mo(CH2CHCH2)Cp(CO)2*": [{"step": "Mo(CH2CHCH2)Cp(CO)2* → MoCp(CO)2* + CH2CHCH2*", "values": "as above"}, {"step": "Mo(CH2CHCH2)Cp(CO)2* → Mo(CH2CHCH)Cp(CO)2* + H*", "rev-vdW-DF2": [-1.14, 0.46, 9.8, 10.5, 11.0], "r²SCAN+rVV10": [-1.17, 0.46, 9.8, 10.5, 10.9], "optB88-vdW": [-1.14, 0.51, 9.3, 10.1, 10.6], "RPBE": [-1.17, 0.54, 9.0, 9.8, 10.4], "bonds_at_the_saddle": "C–H 1.59 Å", "log10_prefactor": 14.5}, {"step": "Mo(CH2CHCH2)Cp(CO)2* → Mo(CH2CHCH2)Cp(CO)* + CO*", "rev-vdW-DF2": [-0.02, 0.38, 8.9, 9.7, 10.2], "r²SCAN+rVV10": [-0.06, 0.42, 8.5, 9.3, 9.9], "optB88-vdW": [-0.1, 0.35, 9.3, 9.9, 10.4], "RPBE": [-0.27, 0.4, 8.7, 9.5, 10.0], "bonds_at_the_saddle": "Mo–C 2.74 Å", "log10_prefactor": 13.0}, {"step": "Mo(CH2CHCH2)Cp(CO)2* → Mo(CH2CHCH2)Cp(CO)2(g)", "rev-vdW-DF2": [5.17, 5.17, -35.8, -26.0, -19.1], "r²SCAN+rVV10": [5.74, 5.74, -41.9, -31.0, -23.4], "optB88-vdW": [4.85, 4.85, -32.4, -23.2, -16.7], "RPBE": [2.33, 2.33, -5.5, -1.0, 2.2], "log10_prefactor": 19.5}], "chd*": [{"step": "chd* → cyclo[CH2CHCHCHCHCH]* + H*", "values": "as above"}, {"step": "chd* → chd(g)", "rev-vdW-DF2": [2.67, 2.67, -10.8, -5.8, -2.3], "r²SCAN+rVV10": [3.04, 3.04, -14.8, -9.1, -5.1], "optB88-vdW": [2.45, 2.45, -8.4, -3.8, -0.6], "RPBE": [1.0, 1.0, 7.0, 8.9, 10.2], "log10_prefactor": 17.7}], "CH2CHCH2*": [{"step": "CH2CHCH2* → CH2CHCH* + H*", "rev-vdW-DF2": [-0.37, 0.53, 9.2, 10.0, 10.6], "r²SCAN+rVV10": [-0.41, 0.58, 8.7, 9.6, 10.3], "optB88-vdW": [-0.37, 0.54, 9.1, 9.9, 10.5], "RPBE": [-0.35, 0.57, 8.9, 9.7, 10.4], "bonds_at_the_saddle": "C–H 1.76 Å", "log10_prefactor": 14.7}], "(Cp)*": [{"step": "(Cp)* → CHCHCHCHCH*", "values": "as above"}, {"step": "(Cp)* → cyclo[CCHCHCHCH]* + H*", "rev-vdW-DF2": [-0.31, 0.75, 6.2, 7.3, 8.2], "r²SCAN+rVV10": [-0.41, 0.75, 6.2, 7.4, 8.2], "optB88-vdW": [-0.29, 0.8, 5.7, 6.9, 7.8], "RPBE": [-0.27, 0.78, 5.9, 7.1, 8.0], "bonds_at_the_saddle": "C–H 1.51 Å", "log10_prefactor": 14.0}], "CO*": [{"step": "CO* → C* + O*", "rev-vdW-DF2": [-1.73, 0.83, 3.9, 5.4, 6.4], "r²SCAN+rVV10": [-1.88, 0.9, 3.1, 4.7, 5.8], "optB88-vdW": [-1.71, 0.82, 4.0, 5.4, 6.4], "RPBE": [-1.4, 1.03, 1.8, 3.6, 4.9], "bonds_at_the_saddle": "C–O 1.88 Å", "log10_prefactor": 12.7}, {"step": "CO* → CO(g)", "values": "as above"}]}, "the_precursor_alone": {"about": "One dose and purge of the precursor on the clean face at 400 °C, in rev-vdW-DF2's simulation.", "gases_given_off_less_taken_up_per_nm2": {"H2(g)": 4.1, "Mo(CH2CHCH2)Cp(CO)2(g)": -1.6}, "left_on_each_nm2": {"C2*": 2.4, "MoCp(CO)2*": 1.5, "C*": 0.51, "O*": 0.16}, "one_of_its_routes": "Mo(CH2CHCH2)Cp(CO)2(g) → MoCp(CO)2* + 5/2 H2(g) + 3/2 C2*", "steps": [{"step": "Mo(CH2CHCH2)Cp(CO)2(g) → Mo(CH2CHCH2)Cp(CO)2*", "values": "as above"}, {"step": "Mo(CH2CHCH2)Cp(CO)2* → MoCp(CO)2* + CH2CHCH2*", "values": "as above"}, {"step": "CH2CHCH2* → CH2CHCH* + H*", "values": "as above"}, {"step": "CH2CHCH* → CHCHCH* + H*", "rev-vdW-DF2": [-0.43, 0.39, 10.3, 10.8, 11.2], "r²SCAN+rVV10": [-0.51, 0.4, 10.2, 10.7, 11.1], "optB88-vdW": [-0.37, 0.41, 10.0, 10.6, 11.0], "RPBE": [-0.35, 0.4, 10.1, 10.7, 11.1], "bonds_at_the_saddle": "C–H 1.53 Å", "log10_prefactor": 14.2}, {"step": "CHCHCH* → C2H2* + CH*", "rev-vdW-DF2": [-1.16, 0.17, 11.2, 11.5, 11.7], "r²SCAN+rVV10": [-1.32, 0.15, 11.5, 11.8, 11.9], "optB88-vdW": [-1.18, 0.18, 11.1, 11.5, 11.7], "RPBE": [-1.22, 0.16, 11.4, 11.6, 11.9], "bonds_at_the_saddle": "C–C 1.84 Å", "log10_prefactor": 13.1}, {"step": "C2H2* → CHC* + H*", "rev-vdW-DF2": [-0.03, 1.07, 3.5, 5.3, 6.5], "r²SCAN+rVV10": [-0.08, 1.12, 3.0, 4.8, 6.1], "optB88-vdW": [-0.01, 1.1, 3.2, 5.0, 6.3], "RPBE": [0.01, 1.12, 3.0, 4.9, 6.2], "bonds_at_the_saddle": "C–H 1.69 Å", "log10_prefactor": 14.7}, {"step": "CHC* → C2* + H*", "values": "as above"}, {"step": "CH* → C* + H*", "rev-vdW-DF2": [-0.01, 1.11, 2.3, 4.2, 5.5], "r²SCAN+rVV10": [-0.03, 1.18, 1.5, 3.5, 4.9], "optB88-vdW": [0.04, 1.17, 1.6, 3.6, 5.0], "RPBE": [0.16, 1.24, 0.9, 3.0, 4.5], "bonds_at_the_saddle": "C–H 1.53 Å", "log10_prefactor": 13.9}, {"step": "2 C* → C2*", "times": "1/2", "rev-vdW-DF2": [-0.13, 1.65, -4.3, -1.3, 0.9], "r²SCAN+rVV10": [-0.1, 1.72, -5.0, -1.9, 0.4], "optB88-vdW": [-0.21, 1.57, -3.5, -0.6, 1.4], "RPBE": [-0.35, 1.39, -1.5, 1.1, 2.8], "bonds_at_the_saddle": "C–C 2.06 Å", "log10_prefactor": 13.2}, {"step": "2 H* → H2*, with no saddle by assumption", "times": "5/2", "note": "Many starts of H2* fell apart as they relaxed on the learned potential PET-MAD, so the simulation lets it split and rejoin with no saddle, beside any path that has one. DFT didn't test that.", "reaction_energy_eV": {"rev-vdW-DF2": 1.01, "r²SCAN+rVV10": 1.13, "optB88-vdW": 0.99, "RPBE": 0.95}}, {"step": "H2* → H2(g)", "times": "5/2", "rev-vdW-DF2": [0.4, 0.4, 10.5, 11.1, 11.6], "r²SCAN+rVV10": [0.49, 0.49, 9.5, 10.3, 10.9], "optB88-vdW": [0.35, 0.35, 11.0, 11.6, 11.9], "RPBE": [0.21, 0.21, 12.6, 12.8, 13.0], "log10_prefactor": 14.7}]}, "by_thermodynamics": {"about": "Each reactant's most favourable overall reaction by itself or with the film, whatever its rate, among the calculated solids and this network's gases, by rev-vdW-DF2's free energy at 300 °C.", "Mo(CH2CHCH2)Cp(CO)2": {"reaction": "20 Mo(s) + Mo(CH2CHCH2)Cp(CO)2(g) → 10 Mo2C(s) + MoO2(s) + 5 H2(g)", "electronic energy, and free energy at 200, 300 and 400 °C with each gas at 1 bar, in eV": {"rev-vdW-DF2": [-9.21, -12.23, -12.58, -12.96], "r²SCAN+rVV10": [-8.45, -11.48, -11.83, -12.21], "optB88-vdW": [-8.87, -11.89, -12.24, -12.62], "RPBE": [-5.31, -8.34, -8.69, -9.06]}, "agreement": "The functionals agree on the sign at 300 °C, where they differ by up to 3.89 eV, or 34% of its mean size."}, "chd": {"reaction": "12 Mo(s) + chd(g) → 6 Mo2C(s) + 4 H2(g)", "electronic energy, and free energy at 200, 300 and 400 °C with each gas at 1 bar, in eV": {"rev-vdW-DF2": [-3.73, -6.25, -6.57, -6.91], "r²SCAN+rVV10": [-3.1, -5.63, -5.95, -6.29], "optB88-vdW": [-3.42, -5.94, -6.26, -6.61], "RPBE": [-1.94, -4.47, -4.79, -5.13]}, "agreement": "The functionals agree on the sign at 300 °C, where they differ by up to 1.78 eV, or 30% of its mean size."}}, "decomposition_in_the_gas": {"method": "Single points in Gaussian bases in our DFT code, on PBE0-D3(BJ) structures, for the single steps that a search with the learned potential OrbMol-v2 found likeliest. Saddles have transition-state theory's rates, and bonds that break without one a ceiling, from rejoining at every collision. The rates are for 10 Pa of the vapour in 100 Pa of N2, and are forward ones alone, so less is lost where the products rejoin. Surfaces, chains and routes of several steps aren't counted, and can be far faster. Against 5 measured rates of silanes' and aluminium alkyls' eliminations at high pressure, the rates were off by a mean factor of 18.1 in ωB97M-V, 19.8 in PBE0-D3(BJ) and 86.0 in r²SCAN-D4. As free-energy barriers, in ωB97M-V, 8 differences between them of over 0.2 eV (0.68 on average) were 29% off, and 100% had the right sign. So ωB97M-V missed our pass mark (tenfold, with differences under 50% off and 85% right in sign). No transition metal's rate was checked, nor the slowing at low pressure. These rates aren't in the simulation.", "Mo(CH2CHCH2)Cp(CO)2": {"fastest_at_400_°C": "Mo(CH2CHCH2)Cp(CO)2 → Mo(CH2CHCH2)Cp(CO) + CO", "log10 of a ceiling on the calculated channels' forward rate per second at 200, 300 and 400 °C": {"ωB97M-V": [-2.1, 1.5, 4.0], "PBE0-D3(BJ)": [-6.0, -1.7, 1.3], "r²SCAN-D4": [-6.8, -2.4, 0.7], "ωB97M(2)": [-4.1, -0.2, 2.6], "CCSD(T)": [-3.4, 0.4, 3.1]}}, "chd": {"fastest_at_400_°C": "chd → cyclo[CH2CHCHCHCHCH] + H", "doubts": ["A molecule with a ring or a multiple bond often falls apart fastest by a shift of hydrogen, a retro-ene step or its ring's opening, which the total lacks."], "log10 of a ceiling on the calculated channels' forward rate per second at 200, 300 and 400 °C": {"ωB97M-V": [-17.9, -11.9, -7.6], "PBE0-D3(BJ)": [-15.8, -10.2, -6.2], "r²SCAN-D4": [-14.8, -9.3, -5.4], "ωB97M(2)": [-18.4, -12.3, -7.9], "CCSD(T)": [-18.5, -12.3, -8.0]}}}}, "simulated_growth": {"about": "Simulated every 25 °C. Growth is the metal's atoms a nm² in the last cycle, and counts from 0.15. It's unlimited, as in chemical vapour deposition, if it's over 30 or if a dose of the precursor by itself still deposits over a quarter as much after 200 to 1,900 s of it, on the shared steps, which lack any traps or routes that this cycle's add. That deposit may then still be changing, by tenfold or more. What one reactant deposits otherwise is named at about that share, and etching is a net loss of the metal. Such rates assume an endless supply of gas. Self-limited growth needn't be saturated, since the cycle may clear the residues that stop a reactant by itself. A window is where growth is self-limited, the metal's share of the deposit is within 9 at.% of the film's, the precursor doesn't go on depositing with its residues, and no foreign solid is named. One is named only if it's favoured at the end of every dose (in unlimited growth, of the precursor's), among the elements and the incomplete set of compounds, nearly all binary, that were calculated. The face also has to hold over one atom a nm² of each of its foreign elements, even if only in whole ligands, so a solid may be favoured within a window too. Of several, the one that gains most for each of its atoms is named, though another may be more stable. All four functionals put every checked deposition from a halide, a carbonyl or RuO4 too far uphill, by about half of its enthalpy's mean size, so a lack of growth, or etching, may be false even where they agree.", "doubt": "As the precursor lands, a ligand already lets go of much of its hold on the metal, so its binding includes that, and its first barriers aren't those of the whole molecule. Whether a search finds such a form is partly chance, and can make similar precursors' binding differ by over 2 eV. The precursor's carbon has no sink in the model's main runs, so any that stays shuts the face, and limits the growth by assumption. A lack of deposition by the precursor alone, or a window's upper end, is therefore no sign that it's stable. In the other limit, if its carbon can also become graphite with no barrier, which may be too easy, the precursor alone first goes on depositing at 525 °C in rev-vdW-DF2. Only bare C atoms and chains become graphite, so any other fragments can jam the face, and delay that by over 100 K.", "rev-vdW-DF2": {"outcomes": {"50 to 650 °C": "no growth of Mo, with solid C favoured"}, "°C": [100, 150, 200, 250, 300, 350, 400], "Mo in a cycle": [0, 0, 0, 0, 0, 0, 0], "Mo from the precursor alone, with no sink for its carbon": [0, 0, 0, 0, 0, 0, 0], "Mo from the precursor alone, if its residues can form solids, and its carbon graphite, with no barrier": [0, 0, 0, 0, 0, 0, 0], "C left in broken ligands by its first dose": [4.9, 4.8, 4.7, 4.7, 4.8, 4.8, 5.2], "at_400_°C_where_the_cycles_give_no_growth": {"left_on_each_nm2": {"C2*": 2.3, "MoCp(CO)2*": 1.5, "C*": 0.51, "O*": 0.068}, "most_limiting_step": "The face is still slowly filling with C, of which the doses remove less than they bring."}}, "r²SCAN+rVV10": {"outcomes": {"50 to 650 °C": "no growth of Mo, with solid C favoured"}, "°C": [100, 150, 200, 250, 300, 350, 400], "Mo in a cycle": [0, 0, 0, 0, 0, 0, 0], "Mo from the precursor alone, with no sink for its carbon": [0, 0, 0, 0, 0, 0, 0], "Mo from the precursor alone, if its residues can form solids, and its carbon graphite, with no barrier": [0, 0, 0, 0, 0, 0, 0], "C left in broken ligands by its first dose": [4.9, 4.8, 4.7, 4.7, 4.7, 4.8, 4.9], "at_400_°C_where_the_cycles_give_no_growth": {"left_on_each_nm2": {"C2*": 2.3, "MoCp(CO)2*": 1.6, "C*": 0.23, "O*": 0.052}, "most_limiting_step": "None was found within a few cycles, but making C* + O* → CO* ten times faster both ways helps later. Over the last 20 of 200 more cycles the mean growth is 1.8e-07 with that haste, and 9.9e-08 without. No other step was followed so long."}}, "optB88-vdW": {"outcomes": {"50 to 650 °C": "no growth of Mo, with solid C favoured"}, "°C": [100, 150, 200, 250, 300, 350, 400], "Mo in a cycle": [0, 0, 0, 0, 0, 0, 0], "Mo from the precursor alone, with no sink for its carbon": [0, 0, 0, 0, 0, 0, 0], "Mo from the precursor alone, if its residues can form solids, and its carbon graphite, with no barrier": [0, 0, 0, 0, 0, 0, 0], "C left in broken ligands by its first dose": [4.9, 4.7, 4.7, 4.7, 4.8, 4.9, 5.4], "at_400_°C_where_the_cycles_give_no_growth": {"left_on_each_nm2": {"C2*": 2.4, "MoCp(CO)2*": 1.5, "C*": 0.62, "O*": 0.055}, "most_limiting_step": "The face is still slowly filling with C, of which the doses remove less than they bring."}}, "RPBE": {"outcomes": {"50 to 650 °C": "no growth of Mo, with solid C favoured"}, "°C": [100, 150, 200, 250, 300, 350, 400], "Mo in a cycle": [0, 0, 0, 0, 0, 0, 0], "Mo from the precursor alone, with no sink for its carbon": [0, 0, 0, 0, 0, 0, 0], "Mo from the precursor alone, if its residues can form solids, and its carbon graphite, with no barrier": [0, 0, 0, 0, 0, 2.4, 21], "C left in broken ligands by its first dose": [4.5, 4.5, 4.5, 4.5, 4.6, 5.3, 8.5], "at_400_°C_where_the_cycles_give_no_growth": {"left_on_each_nm2": {"C2*": 5.8, "C*": 0.94, "O*": 0.088}, "most_limiting_step": "The face is still slowly filling with C, of which the doses remove less than they bring."}}, "rev-vdW-DF2, if every adsorbate crowds every other": {"50 to 100 °C": "no growth of Mo, with solid MoC favoured", "125 to 650 °C": "no growth of Mo, with solid C favoured"}}, "one_simulated_cycle": {"about": "Cycle 100 of rev-vdW-DF2's simulation at 400 °C, on each nm². Only the largest amounts are given.", "doses": [{"dose": "Mo(CH2CHCH2)Cp(CO)2", "gases_given_off_less_taken_up": {}, "left_after_its_purge": {"C2*": 2.3, "MoCp(CO)2*": 1.5, "C*": 0.51, "O*": 0.068}}, {"dose": "chd", "gases_given_off_less_taken_up": {}, "left_after_its_purge": {"C2*": 2.3, "MoCp(CO)2*": 1.5, "C*": 0.51, "O*": 0.068}}]}, "simulated_window_up_to_400_°C": {"rev-vdW-DF2": "none", "r²SCAN+rVV10": "none", "optB88-vdW": "none", "RPBE": "none", "agreement": "No functional has one.", "rev-vdW-DF2, if every adsorbate crowds every other": "none"}}